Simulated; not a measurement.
{"step": "Mo(PhMe)2* → Mo(cyclo[C(CH2)CHCHCHCHCH])(PhMe)* + H*", "covered_by": "PhMe*, 2 in the cell, or 1.1 a nm²", "abbreviations": {"PhMe": "toluene, C7H8"}, "face": "Mo(110)", "about": "Part of a network of reactions for the thermal atomic layer deposition of Mo on itself. The slab was cut from the crystal at rev-vdW-DF2's lattice (a = 3.149 Å), and is 6.7 Å thick, with its lowest 50% of atoms held. In rev-vdW-DF2's tests of this slab with Cl, CO and an adatom, a finer k-mesh than the energies' moved an energy of adsorption by up to 0.03 eV (1.5%), a wider cell (where the site was the same) by 0.02 eV (0.8%), and more held layers by 0.02 eV (0.9%), where the percentages are of those energies' mean size. ", "method": "Plane-wave PAW DFT in our DFT code. rev-vdW-DF2 made the structures and vibrations, from starts that learned potentials proposed, and r²SCAN+rVV10, optB88-vdW and RPBE are single points on those structures. optB88-vdW is close kin to rev-vdW-DF2, so their agreement shows little. RPBE has no dispersion, so it binds large fragments too weakly, to the slab and to each other. A star marks what is adsorbed. Energies are electronic, with no zero-point energy unless they say so. PET-MAD ran with D3 dispersion. The slab is Mo100, with its lowest 50 atoms held, in a cell of 1.75 nm² by 27.5 Å, with a dipole correction. Its k-mesh is 2×2 shifted for structures and 3×3 for energies, which are extrapolated from a Gaussian smearing of 0.2 eV. Each energy had a search for lower electronic states. rev-vdW-DF2's also tested for a magnet, and the other methods have spin only where it found one. In a bond or a structure the slab's atoms are marked (s) and the layer's (l), and z is from the slab's highest atom under the layer alone. Atoms count as bonded within 1.22 times the sum of their covalent radii plus 0.1 Å, and hollows of different stacking aren't told apart. Wavenumbers are with the slab held still, so by the reduced mass the stretch of a bond to one of its atoms is too low, by up to about half where that atom is much the lighter. The layer is held still too, so the stretch of a heavy atom's bond to one of its light atoms can be several times too low. The layer's copies are spectators, and whatever the equation names is added to them. Every structure has that same count, which stay whole on the slab but are arranged anew, and its energy is taken against the layer alone, as its own search arranged it, which needn't be the lowest way. What is added can squeeze the spectators into the rest of a small cell, which can cost more than on a wide face at this coverage. Only a metal atom that is added, bare or in a complex, may bond to spectators, and not if one of its ligands is their like. Any other bond to one counts as another species, and so as another step. Whether such a layer would form, or last at a process's temperature, isn't tested here. Each reactant and product is at its lowest found, in a cell of its own with the whole layer. But Mo(PhMe)2* was sought by landing the free molecule, so a lower form may lie behind a barrier. A path may pass through such a form, and the values still count from the given one.", "the_layer_alone_in_rev-vdW-DF2": {"copies_by_their_bonds": {"C to 1 Mo (×3); C to 2 Mo (×2); C to 3 Mo": 2}}, "search": "The learned potential PET-MAD began 18 scans and 40 guesses with the bonds half made, tried tops in 64 further arrangements of the spectators, and refined the lowest. Another search began from a low pose of Mo(PhMe)2* that DFT had relaxed, and DFT also tried pulling that apart. DFT tried only the lowest few paths, and a lower one may exist. Moves between sites, of the spectators too, are taken to be faster than the step.", "known_errors": ["Against 15 barriers of small molecules on Ru, Rh, Ir and NiAl, derived from measurements (three are those of functionals that match molecular beams, one of them RPBE), the mean absolute error was 0.41 eV (46% of the mean size) in rev-vdW-DF2, 0.50 (55%) in r²SCAN+rVV10, 0.35 (39%) in optB88-vdW and 0.16 (18%) in RPBE. On average rev-vdW-DF2 put the 7 from the gas 0.56 eV (77%) too low, the 5 splittings on the surface 0.29 eV (31%) too low and the 3 recombinations 0.28 eV (22%) too high. In rev-vdW-DF2, 29 differences between them of over 0.2 eV (0.87 on average) were 58% off, and 86% had the right sign. So rev-vdW-DF2 missed our pass mark (0.2 eV and 25%, with differences under 50% off and 85% right in sign). RPBE met it. Trends between faces are barely tested. No measured case had a halogen, a precursor or a large ligand, or was on Mo or a silicide.", "In all 26 whole reactions that were checked against tabulated enthalpies (of metal halides, carbonyls and RuO₄), all four methods put the way from the gaseous precursor to the film too far uphill, by a mean 1.6 to 1.9 eV a molecule (47% to 57% of the mean size). Their spread doesn't show this error, and how it's shared among the steps is unknown.", "That check is of clean faces. Among spectators only two values were checked, water's binding among O on Ru and CO's barrier to burning among O on Rh (with 0.44 of a layer, against the measured 0.5), and the mean absolute error was 0.18 eV (20% of the mean size) in rev-vdW-DF2, 0.33 (37%) in r²SCAN+rVV10, 0.18 (21%) in optB88-vdW and 0.27 (30%) in RPBE. These are too few for a pass.", "A lower arrangement may exist. A fragment that is no step's reactant has seldom had such a start.", "Of 161 random states and tops on covered faces, a search twice as long from another seed found one lower by over 0.1 eV for 29 (18%), by 1.12 eV at most, and only a higher one for 25. It found one for 1 of the 2 that had none.", "In 14 random cases with no spin in the narrower cells, VASP's r²SCAN+rVV10 gave the saddles' heights over their two ends within 0.008 eV of this program's on average (1.0% of their mean size), and 0.04 eV at worst."], "outcome": "The top is a saddle that was converged on DFT's forces, with a negative curvature along its mode. DFT relaxations from its two sides gave the structures before and after it. Those could stop at 0.05 eV/Å, so either may be a shelf and no true minimum.", "top_above_the_reactants_eV": {"covered": {"rev-vdW-DF2": 0.41, "r²SCAN+rVV10": 0.43, "optB88-vdW": 0.47, "RPBE": 0.55, "range": "0.14 eV, 30% of their mean size (0.06 eV without RPBE)"}, "clean": {"rev-vdW-DF2": 0.41, "r²SCAN+rVV10": 0.43, "optB88-vdW": 0.47, "RPBE": 0.47}}, "top_above_the_free_molecule_eV": {"covered": {"rev-vdW-DF2": -1.3, "r²SCAN+rVV10": -1.52, "optB88-vdW": -1.19, "RPBE": 1.03, "range": "2.55 eV, 202% of their mean size (0.33 eV without RPBE)", "signs": "differ, but only by RPBE's"}, "clean": {"rev-vdW-DF2": -1.65, "r²SCAN+rVV10": -1.91, "optB88-vdW": -1.47, "RPBE": 0.51}}, "rise_of_the_top_from_the_clean_face_eV": {"rev-vdW-DF2": 0.35, "r²SCAN+rVV10": 0.4, "optB88-vdW": 0.28, "RPBE": 0.52, "range": "0.24 eV, 62% of their mean size (0.12 eV without RPBE)", "signs": "agree"}, "rates": {"about": "By transition-state theory, at kT/h over the highest in free energy of the top and the two sides, with no tunnelling, diffusion or count of equivalent paths. Where two fragments meet, a constant is per site, and is to be multiplied by both coverages. The adsorbate's atoms vibrate harmonically on a rigid slab, with imaginary modes and those under 50 cm⁻¹ raised to that, which understates the entropy of what is loosely bound. They leave out the layer's own vibrations and the entropy of its arrangements. The products apart have no energy here, so no rise to them is counted.", "°C": [200, 300, 400], "forward": {"rev-vdW-DF2_zero_point_change_to_the_top_eV": -0.14, "rev-vdW-DF2_prefactor_over_the_top_at_300_°C_per_s": "9.0e+12", "log10_rate_constant_per_s": {"rev-vdW-DF2": [10.0, 10.6, 11.0], "r²SCAN+rVV10": [9.7, 10.4, 10.8], "optB88-vdW": [9.3, 10.0, 10.5], "RPBE": [8.5, 9.3, 9.9], "range": [1.5, 1.3, 1.1], "range_without_RPBE": [0.7, 0.6, 0.5]}}, "from_the_gas": {"about": "Of an ideal gas that is trapped at every collision, and then either leaves or takes this step, on 15 sites a nm². It assumes a free way to where the path begins, which may be a ready hole in the layer, so the real chance may be orders of magnitude lower.", "collisions_per_site_and_s_at_10_Pa": [4800.0, 4400.0, 4000.0], "log10_chance_per_collision_if_the_way_in_is_free": {"rev-vdW-DF2": [0.0, 0.0, 0.0], "r²SCAN+rVV10": [0.0, 0.0, 0.0], "optB88-vdW": [0.0, 0.0, 0.0], "RPBE": [-13.5, -11.8, -10.6], "range": [13.5, 11.8, 10.6], "range_without_RPBE": [0.0, 0.0, 0.0]}}}, "in_rev-vdW-DF2": {"apart": {"Mo(PhMe)2*": "C to 1 Mo (×3); C to 3 Mo; C to 2 Mo", "H*": "H to 3 Mo"}, "along_the_path": {"before": {"eV_against_the_top_on_the_structures_mesh": -0.15, "parting_C2–H5_Å": 1.15, "bonded": "H to 1 Mo; C to 1 Mo (×3); C to 2 Mo (×2)"}, "top": {"eV_against_the_top_on_the_structures_mesh": 0.0, "parting_C2–H5_Å": 1.45, "bonded": "C to 1 Mo (×5); H to 1 Mo; C to 2 Mo (×2)"}, "after": {"eV_against_the_top_on_the_structures_mesh": -0.56, "parting_C2–H5_Å": 2.35, "bonded": "C to 1 Mo (×5); H to 3 Mo; C to 2 Mo (×2)"}}, "at_the_top": {"bonds_to_the_slab_Å": {"C2–Mo(s)": [2.4], "H5–Mo(s)": [1.83], "C6–Mo(s)": [2.55], "C7–Mo(s)": [2.31], "C9–Mo(s)": [2.51, 2.62], "C11–Mo(s)": [2.26], "C13–Mo(s)": [2.56, 2.7], "C15–Mo(s)": [2.34]}, "own_bonds_Å": {"Mo1–C6": 2.44, "C2–C6": 1.46, "Mo1–C7": 2.31, "C6–C7": 1.47, "Mo1–C9": 2.38, "C7–C9": 1.47, "Mo1–C11": 2.26, "C9–C11": 1.48, "Mo1–C13": 2.38, "C11–C13": 1.47, "Mo1–C15": 2.33, "C6–C15": 1.47, "C13–C15": 1.46, "Mo1–C21": 2.27, "C17–C21": 1.5, "Mo1–C22": 2.25, "C21–C22": 1.43, "Mo1–C24": 2.25, "C22–C24": 1.43, "Mo1–C26": 2.25, "C24–C26": 1.43, "Mo1–C28": 2.24, "C26–C28": 1.43, "Mo1–C30": 2.24, "C21–C30": 1.43, "C28–C30": 1.43}, "bader_charge_e": -0.93, "bader_charges_e": {"Mo1": 1.1, "C2": -0.12, "C6": -0.17, "C7": -0.29, "C9": -0.25, "C11": -0.31, "C13": -0.23, "C15": -0.28, "C17": 0.04, "C21": -0.1, "C22": -0.14, "C24": -0.13, "C26": -0.12, "C28": -0.13, "C30": -0.14}, "work_function_eV": {"the_layer_alone": 3.99, "with_it": 3.53}, "wavenumbers_cm-1": "905i 27 39 41 71 85 102 124 154 163 179 194 203 239 270 286 308 334 343 366 388 398 414 431 436 449 488 512 526 534 581 589 609 632 665 731 760 776 794 802 809 820 822 823 861 869 917 928 952 966 982 1007 1024 1034 1050 1069 1096 1106 1114 1159 1181 1223 1263 1269 1284 1316 1324 1359 1364 1367 1382 1401 1414 1428 1429 1448 1461 1680 2923 2966 2977 2981 2994 3005 3043 3054 3063 3066 3067 3072 3080 3081 3089", "to_the_nearest_spectators_Å": ["H12–H(l) 2.03", "H10–H(l) 2.46"], "structure_Å": "Mo1 0.00 0.00 3.99; C2 2.42 -1.80 2.36; H3 2.20 -2.67 3.00; H4 3.30 -1.26 2.72; H5 2.95 -2.73 1.37; C6 1.25 -0.96 2.12; C7 1.37 0.51 2.20; H8 2.31 0.96 2.52; C9 0.17 1.35 2.04; H10 0.26 2.41 2.32; C11 -1.16 0.75 2.20; H12 -2.02 1.36 2.49; C13 -1.28 -0.71 2.12; H14 -2.25 -1.16 2.37; C15 -0.09 -1.55 2.26; H16 -0.20 -2.59 2.56; C17 2.92 -0.14 5.77; H18 3.39 0.66 5.18; H19 3.25 -1.11 5.37; H20 3.31 -0.06 6.80; C21 1.42 -0.03 5.76; C22 0.60 -1.19 5.81; H23 1.07 -2.18 5.82; C24 -0.83 -1.09 5.78; H25 -1.44 -1.99 5.78; C26 -1.44 0.20 5.71; H27 -2.53 0.28 5.65; C28 -0.63 1.37 5.65; H29 -1.10 2.35 5.54; C30 0.79 1.26 5.66; H31 1.41 2.16 5.58; Mo(s) 2.35 -1.74 -0.04; Mo(s) 1.43 0.87 -0.08; Mo(s) -1.34 0.89 -0.05; Mo(s) -0.39 -1.73 -0.06; H(l) -2.86 3.20 2.65; H(l) 1.49 4.45 2.96"}}, "notes": ["In RPBE the reactant lies above the free molecule at this structure, so barriers and rates from that state mean little there."], "doubts": ["The barrier to getting through the layer from the gas has no estimate here, and may be what limits this step."], "run_times": ["a search for a fragment's layers with the learned potential PET-MAD (175 atoms): 1,630 s on 16 vCPUs (AMD EPYC).", "anneals by molecular dynamics, and relaxations with a learned potential, and not DFT (130 atoms): 56 s on one shared H100.", "relaxations with a learned potential, and not DFT (130 atoms): 2 s on one shared H100.", "rev-vdW-DF2 relaxation of a slab in our DFT code, 4 runs (130 atoms): 280 to 447 s each on 16 vCPUs (AMD EPYC).", "rev-vdW-DF2 single point on a slab in our DFT code, with a search for lower electronic states, 2 runs (130 atoms): 139 to 724 s each on 16 vCPUs (AMD EPYC, Intel Xeon).", "a search for a fragment's poses with the learned potential PET-MAD (131 atoms): 1,387 s on 16 vCPUs (AMD EPYC).", "a search for a step's saddles with the learned potential PET-MAD, 3 runs (131 to 161 atoms): 1,593 to 1,901 s each on 16 vCPUs (AMD EPYC, Intel Xeon).", "a search for a fragment's poses among spectators with the learned potential PET-MAD (161 atoms): 562 s on 16 vCPUs (AMD EPYC).", "rev-vdW-DF2 search for a saddle and its ends in our DFT code, with the learned potential PET-MAD choosing the steps, 3 runs (161 atoms): 4,140 to 10,931 s each on 16 vCPUs (AMD EPYC, Intel Xeon).", "a run of our DFT code that needed more memory, 2 runs (130 to 161 atoms): 230 to 2,162 s each on 16 vCPUs (AMD EPYC, Intel Xeon).", "rev-vdW-DF2 single point on a slab in our DFT code, with a search for lower electronic states, 2 runs (130 to 161 atoms): 259 to 774 s each on 32 vCPUs (AMD EPYC, Intel Xeon).", "r²SCAN+rVV10 single point on a slab in our DFT code, with a search for lower electronic states, 2 runs (130 to 161 atoms): 358 to 885 s each on 16 vCPUs (AMD EPYC, Intel Xeon).", "optB88-vdW single point on a slab in our DFT code, with a search for lower electronic states, 2 runs (130 to 161 atoms): 108 to 470 s each on 16 vCPUs (AMD EPYC, Intel Xeon).", "RPBE single point on a slab in our DFT code, with a search for lower electronic states, 2 runs (130 to 161 atoms): 110 to 120 s each on 16 vCPUs (AMD EPYC).", "rev-vdW-DF2 force constants of an adsorbate by finite differences in our DFT code, 6 runs (161 atoms): 1,359 to 2,381 s each on 16 vCPUs (AMD EPYC, Intel Xeon)."]}